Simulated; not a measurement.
{"material": "amorphous Si₇₂Ca₁₇Mg₁₁ oxynitride with 59% N", "nominal_atomic_percent": {"Ca": 7.3, "Mg": 4.72, "N": 33.66, "O": 23.39, "Si": 30.93}, "how_its_cells_were_made": "The learned potential PET-MAD-S 1.6 cooled 6 melts of about 101 atoms (starting temperature 3800 to 4200 K) at 83 to 91 K/ps, with its pressure corrected to DFT's, to 45% of their starting temperature, and then to 300 K in a few ps. VASP, in r²SCAN+rVV10 without spin, then relaxed each glass's atoms and volume at 0 K. Springs kept the hot anions from pairing. So fast a quench leaves more disorder than a real glass has, and the composition may really crystallise or unmix.", "cell": "Number 2 of 6. One cell's values scatter about the glass's.", "atoms_in_the_cell": {"Ca": 8, "Mg": 5, "N": 34, "O": 24, "Si": 31}, "structure": {"method": "A learned potential's quench, last relaxed in r²SCAN+rVV10 by our DFT code.", "cubic_cell_side_angstrom": 10.842, "positions_angstrom": {"Ca": [[4.66, 4.94, 10.41], [5.01, 8.96, 6.94], [3.1, 0.07, 3.67], [10.09, 10.8, 0.85], [7.04, 0.18, 10.09], [7.75, 5.69, 7.79], [2.65, 7.66, 4.51], [0.63, 4.57, 9.85]], "Mg": [[10.39, 5.8, 5.18], [7.99, 5.83, 0.02], [0.95, 2.92, 2.28], [7.39, 3.23, 4.16], [4.2, 7.76, 1.38]], "N": [[1.15, 0.05, 8.07], [7.0, 7.88, 4.83], [3.25, 9.74, 1.5], [4.28, 7.17, 9.95], [3.51, 4.53, 5.98], [5.78, 0.37, 6.74], [8.91, 4.69, 1.37], [9.82, 8.85, 4.43], [7.15, 1.87, 2.76], [7.86, 10.15, 1.42], [0.4, 9.28, 2.5], [7.1, 7.76, 0.01], [10.65, 2.16, 6.53], [1.04, 3.47, 4.28], [8.84, 6.79, 6.07], [8.24, 5.13, 4.02], [2.14, 7.36, 1.68], [5.22, 9.72, 10.09], [6.65, 7.87, 8.38], [6.82, 10.44, 4.17], [8.73, 7.44, 2.18], [5.9, 8.44, 2.35], [2.27, 5.69, 8.62], [2.31, 8.74, 8.48], [1.46, 5.88, 5.72], [4.97, 3.44, 1.66], [7.52, 2.43, 0.2], [8.21, 9.8, 6.47], [2.98, 0.43, 10.02], [10.8, 6.3, 3.09], [2.88, 5.22, 3.27], [5.01, 1.11, 0.85], [0.85, 0.63, 4.18], [0.9, 9.54, 10.75]], "O": [[6.87, 4.63, 9.6], [3.68, 7.03, 7.09], [9.31, 3.51, 9.9], [8.07, 1.61, 5.72], [1.59, 2.53, 8.74], [1.21, 4.66, 1.2], [4.48, 9.03, 4.62], [4.91, 5.95, 1.66], [8.77, 9.45, 9.26], [1.89, 9.25, 5.76], [10.5, 9.04, 7.33], [6.29, 5.52, 5.99], [2.64, 1.93, 2.15], [9.03, 6.68, 9.37], [4.1, 2.2, 8.15], [8.37, 3.34, 7.71], [5.36, 4.3, 4.03], [9.32, 0.41, 3.27], [10.28, 2.24, 1.19], [5.78, 3.06, 6.32], [3.28, 3.01, 10.56], [2.16, 1.77, 6.17], [6.55, 2.08, 8.73], [9.08, 0.78, 8.12]], "Si": [[8.03, 7.96, 9.38], [9.08, 5.74, 2.63], [5.53, 1.85, 7.44], [9.04, 2.02, 7.01], [10.18, 7.98, 2.97], [5.67, 8.13, 9.79], [3.08, 7.22, 8.76], [10.58, 10.32, 3.79], [7.51, 6.28, 5.06], [1.15, 1.59, 7.45], [9.05, 3.16, 0.7], [4.16, 10.53, 0.27], [7.66, 3.18, 9.38], [1.82, 10.1, 9.5], [3.04, 1.96, 9.34], [5.13, 4.38, 5.66], [8.56, 8.41, 5.51], [7.14, 0.16, 5.77], [7.73, 0.27, 2.85], [1.52, 5.9, 2.19], [1.28, 9.38, 7.2], [3.81, 2.31, 1.16], [9.25, 10.0, 7.77], [0.87, 2.02, 5.1], [5.97, 8.92, 3.92], [2.64, 5.69, 6.96], [1.7, 8.98, 1.29], [2.19, 4.62, 4.76], [6.26, 2.23, 1.41], [7.37, 8.49, 1.56], [4.5, 4.79, 2.66]]}}, "density": {"method": "The volume that VASP's r²SCAN+rVV10 gave after the learned potential's quench.", "known_error": "It was 4% from the measured density (root mean square) in 45 oxide glasses and dense films.", "g_per_cm3": 2.83}, "thermal_conductivity": {"method": "Calculated by the harmonic theory of Allen and Feldman, in r²SCAN+rVV10 without spin, by our plane-wave PAW DFT code. That relaxed the cell's atoms again at its volume, to 0.003 eV/Å, and found its force constants by perturbation theory, at 500 eV and Γ. They were interpolated to 4×4×4 wavevectors, with the long-ranged forces of the Born charges. A mode's diffusivity sums its couplings to the others by the heat flux, and we gave that sum's delta function a Gaussian's standard deviation of 1.5 meV, which is four spacings of the lower half of the modes. The modes have Bose–Einstein statistics, and the structure is frozen at every temperature. Anharmonicity, the long free paths of sound waves, any electrons' heat and a film's interfaces are left out.", "known_error": "It usually reads low, and it failed its check on films. For about 55 bulk oxide glasses at room temperature, it gave a median 0.8 of the measured value, and 0.65 to 1.1 for eight in ten. About a quarter of those were measured as diffusivities, which we multiplied by our own heat capacities. For 19 oxide and nitride films the median was 0.8 too, but that range was 0.5 to 1.6, and it predicted the changes between one laboratory's films no better than assuming none. In–Zn and In–Ga–Zn oxides read 0.45 to 0.75, and no oxide of Hf or Zr could be checked. Other temperatures are nearly unchecked, and the cold values can be much lower still, as Si₃N₄'s was at 100 K.", "at_300_k_w_per_m_k": 1.07, "along_x_y_and_z_at_300_k_w_per_m_k": [0.993, 1.17, 1.06], "by_temperature_w_per_m_k": {"100 K": 0.468, "150 K": 0.7, "200 K": 0.866, "250 K": 0.986, "300 K": 1.07, "400 K": 1.19, "500 K": 1.26, "600 K": 1.31}}, "dielectric_response": {"method": "Perturbation theory in r²SCAN+rVV10 by our DFT code, on a shifted 2×2×2 mesh, with the ions' part from the harmonic modes at Γ. One soft mode can dominate that part in a cell.", "known_error": "These weren't themselves checked against measurements. In 356 oxide cells both constants were a median 2% above those of a method in VASP, whose static constant erred by about 25% against measured oxides. That one was 1.6 to 1.8 times too high for five of nine films with much La or Zr, and only 0.4 to 0.6 of the four highest measured constants, those of Nb₂O₅, SrTa₂O₆, LaLuO₃ and a bismuth borate.", "electronic_dielectric_constant": 3.36, "static_dielectric_constant": 9.49, "mean_born_charges_e": {"Ca": 2.43, "Mg": 2.05, "N": -2.3, "O": -1.94, "Si": 3.06}}, "run_times": ["r²SCAN+rVV10 relaxation, perturbation theory with a field and Allen–Feldman sums in our DFT code (102 atoms): 379 s on 16 vCPUs (AMD EPYC)."]}